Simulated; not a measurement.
{"formula": "KBe2MoF8", "space_group": "R-3", "property": "refractive index and optical absorption", "method": {"name": "r²SCAN+U by independent particles, moved to HSE06's gap, without excitons, local fields, phonons or spin–orbit coupling", "program": "dft", "known_error": "We have no test on magnets, and in our tests on 54 other crystals with direct gaps over 1.2 eV, it missed the refractive index measured below the gap by 3% on average."}, "notes": ["In a magnet one shift for all transitions is crude, and those within an ion's own shell, which colour many such crystals, are missing.", "The onsets share the error of HSE06's gap. In our one test on a magnet of a 4d or 5d metal HSE06's gap was about 2 eV wider than the measured one, and in 44 magnetic insulators of 3d metals it missed by 0.7 eV on average.", "Coordinates of k are in the reciprocal axes of the conventional cell.", "The remaining notes are on the crystal's structure and ground state.", "The gap in r²SCAN+U may be too narrow, but a U on Mo or W can also open a gap in a crystal that is really a metal.", "r²SCAN+U can choose the wrong magnetic order, or give one to a crystal that really has none."], "caution": "The crystal's structure or ground state is in some doubt; see the notes after the results.", "structure": {"cell": {"a": 4.836, "c": 23.015}, "sites": [["K", "3a", 0, 0, 0], ["Be", "6c", 0, 0, 0.2465], ["Mo", "3b", 0, 0, 0.5], ["F", "6c", 0, 0, 0.3104], ["F", "18f", 0.0113, 0.3075, 0.2206]], "relaxed_in": "r²SCAN+U (U = 2.7 eV on Mo)", "starting_structure": "a calculated one from the Alexandria database"}, "values": {"refractive_index_at_long_wavelengths": 1.46, "electronic_permittivity": 2.14, "refractive_index_at_589_nm": 1.47, "refractive_index_at_589_nm_by_polarisation": {"across c": 1.47, "along c": 1.48}, "birefringence_at_long_wavelengths": 0.006, "birefringence_at_589_nm": 0.006, "abbe_number": 77, "onset_of_direct_absorption_at_1_per_μm_eV": 6.97, "onset_above_band_gap_eV": 2.37, "onset_of_direct_absorption_at_10_per_μm_eV": 7.17, "direct_absorption_at_589_nm_per_μm": 0, "efficiency_of_an_ideal_solar_cell_0.5_μm_thick_by_direct_absorption_percent": 0.0}, "ground_state": {"method": "r²SCAN+U", "program": "dft", "energy_above_hull_meV_per_atom": 10, "magnetic_order": "ferromagnetic", "kind_of_order_is_decided_in_this_method": false}, "notes_on_the_results": {"notes": ["Every transition is moved up by 0.03 eV, which makes the least direct gap 5.35 eV, as in HSE06. The band gap in HSE06 is 4.60 eV, and without a phonon or the flip of a spin nothing is absorbed between the two.", "The transition across r²SCAN+U's least direct gap, at a point near k = (0.31, −0.17, 1.33), is forbidden or nearly so: its Kane energy 2|p|²/m is under 0.01 eV. No transition at that point up to 3.0 eV higher has a mean Kane energy of 1 eV.", "Direct absorption that is under 1 per μm, but can still matter in a thick piece, begins at the least direct gap of 5.35 eV.", "Some polarisation reaches 1 per μm at 6.94 eV, and at 7.07 eV all of them do, a spread of 0.13 eV. By axis, it is first reached at 7.07 eV across c and 6.94 eV along c.", "Up to 12 eV, the mean ε₂, smoothed by 0.1 eV, has peaks of 0.32 at 7.2 eV, 1.7 at 8.8 eV, 1.8 at 9.8 eV and 1.6 at 10.6 eV.", "The remaining notes are on the crystal's structure and ground state.", "The magnetic order is undecided, since the lowest states are too close to rank with confidence.", "The gap depends on the order: in r²SCAN+U and on the same k-points, another state, with opposed spins and no net moment, has a gap that is 0.06 eV wider."]}, "run_times": {"this_property": ["HSE06 single point with band energies (12 atoms, 32 k-points, bands at 1 k-point, spin-polarised): 18 s on 16 vCPUs (Intel Xeon).", "PBEsol+U single point (12 atoms, 25 k-points, spin-polarised): 3 s on 4 vCPUs (AMD EPYC).", "HSE06 single point (12 atoms, 32 k-points, spin-polarised): 11 s on 16 vCPUs (Intel Xeon).", "r²SCAN+U single point with independent-particle optics (12 atoms, 256 k-points, 83 bands, k·p interpolation between the k-points, spin-polarised): 43 s on 16 vCPUs (Intel Xeon).", "r²SCAN+U single point with independent-particle optics (12 atoms, 256 k-points, 1 k-point for the optics, 28 empty bands, spin-polarised): 16 s on 16 vCPUs (Intel Xeon).", "Together these used 24 vCPU-minutes."]}}